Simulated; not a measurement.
{"formula": "Cs3Nd2DyO6", "space_group": "C2/m", "property": "effective masses", "method": {"name": "r²SCAN without spin–orbit coupling or phonons, as the bare bands' conductivity masses, averaged over each edge's carriers at 300 K", "program": "Our DFT code and BoltzTraP2 26.3.1", "known_error": "We have no test with 4f electrons in the core, and in our tests against HSE06 with spin–orbit coupling, r²SCAN's mean masses were 8% off for the electrons of 12 semiconductors and 13% off for the holes of nine, which were mostly too light."}, "notes": ["A carrier's mass is the harmonic mean over directions.", "The distance to the next band is the least at one k-point, among the states within 0.1 eV of the edge.", "Real 4f levels, which are left out, can lie within the gap, and then take the place of a band edge.", "Coordinates of k are in the reciprocal axes of the conventional cell.", "The remaining notes are on the crystal's structure and ground state.", "Nd and Dy are calculated as trivalent, with their 4f electrons held in the core, so those moments and levels are left out. Their PAW files are pslibrary's, regenerated with an added f projector that was set by agreement with VASP.", "The gap in r²SCAN is usually too narrow, but the 4f levels that are left out, above all Pr's and Tb's, can really lie inside a wide gap, and make the real one narrower still."], "values": {"electron_mass_mₑ": 0.5, "electron_masses_by_direction_mₑ": {"along b": 0.43, "along a": 0.44, "normal to the ab plane": 0.72}, "electron_density_of_states_mass_mₑ": 1.1, "effective_density_of_conduction_states_at_300_K_per_cm3": 3.1e+19, "conduction_bottom_at": "zone-boundary point k = (0, 1, 0)", "distance_to_the_next_conduction_band_eV": 0.98, "hole_mass_mₑ": 2.9, "hole_masses_by_direction_mₑ": {"at 19° from c": 2.2, "at 19° from the normal to the bc plane": 2.9, "along b": 4.1}, "hole_density_of_states_mass_mₑ": 7.8, "effective_density_of_valence_states_at_300_K_per_cm3": 5.4e+20, "valence_top_at": "Γ", "distance_to_the_next_valence_band_eV": 0.0}, "structure": {"cell": {"a": 6.29, "b": 10.894, "c": 7.202, "beta": 106.91}, "sites": [["Cs", "2a", 0, 0, 0], ["Cs", "4g", 0, 0.3341, 0], ["Nd", "4h", 0, 0.1667, 0.5], ["Dy", "2d", 0, 0.5, 0.5], ["O", "4i", 0.234, 0, 0.6688], ["O", "8j", 0.2171, 0.3389, 0.6681]], "relaxed_in": "r²SCAN", "starting_structure": "a calculated one from the Alexandria database"}, "ground_state": {"method": "r²SCAN", "program": "our DFT code", "energy_above_hull_meV_per_atom": 8, "magnetic_order_without_4f_moments": "none"}, "run_times": {"this_property": ["Our DFT code, r²SCAN single point with band energies, 5 runs (12 atoms, 45 k-points): from 5 s (bands at 72 k-points) to 18 s (bands at 320 k-points) on 16 vCPUs, summing to 67 s.", "BoltzTraP2, band interpolation and Boltzmann transport (12 atoms, 7 bands, 564 irreducible k-points): 8 s on 4 vCPUs (AMD EPYC).", "Together these used 18 vCPU-minutes."]}}